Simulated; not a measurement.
{"formula": "In3AsP2", "space_group": "Cc", "property": "relaxed structure and formation energy", "method": {"name": "r²SCAN+rVV10", "program": "dft", "known_error": "On compounds with a large volume per atom in our tests, it missed measured formation enthalpies by 0.06 eV per atom and volumes by 1.7% on average. Its competing phases and elements may have used one too. Put on one zero, their energies agreed within 0.13 meV per atom in nine of ten, but about one magnetic run in fifty ended in another state."}, "notes": ["A learned potential took the relaxation's first steps, and DFT finished it. No distortion of lower symmetry was looked for, except any that an order of spins or orbitals brings, so the crystal may be unstable against one.", "The hull is built from a list of measured and predicted phases of these elements, in the same method. Most of those were relaxed by a learned potential and then loosely by DFT, which in a few left the potential's cell as it was.", "A label such as In1 counts that element's sites, in the structure's order.", "The formation energy is relative to fcc In, grey As and black P (measured enthalpies usually start from red P or else from white P, which lies higher).", "Our list of phases has no other structure of this formula, so none was compared."], "caution": "Some of these results are doubtful; see the notes after them.", "values": {"formation_energy_eV_per_atom": -0.353, "energy_above_hull_meV_per_atom": 2, "cohesive_energy_eV_per_atom": 3.37, "band_gap_eV": 0.74, "gap_is_direct": true, "least_direct_gap_eV": 0.74, "density_g_per_cm3": 5.06, "volume_Å3_per_atom": 26.32, "magnetic_order": "none", "dimensions_of_bonding": 3, "is_polar": true, "nearest_neighbours_Å": {"In–P": 2.55, "In–As": 2.62}, "neighbours": {"In1": "3 P (2 at 2.55 and 1 at 2.56 Å) and 1 As at 2.62 Å [InP₃As tetrahedron]", "In2": "3 P (1 at 2.55 and 2 at 2.56 Å) and 1 As at 2.62 Å [InP₃As tetrahedron]", "In3": "2 P at 2.55 Å and 2 As at 2.62 and 2.63 Å [InP₂As₂ tetrahedron]", "As": "4 In (3 at 2.62 and 1 at 2.63 Å)", "P1": "4 In (2 at 2.55 and 2 at 2.56 Å)", "P2": "4 In (3 at 2.55 and 1 at 2.56 Å)"}, "lowest_mixture_of_other_formulas": [{"formula": "InP", "space_group": "F-43m", "share_of_atoms": 0.667, "formation_energy_eV_per_atom": -0.353, "structure_is_from": "the Materials Project"}, {"formula": "InAs", "space_group": "F-43m", "share_of_atoms": 0.333, "formation_energy_eV_per_atom": -0.36, "structure_is_from": "the Materials Project"}], "energy_above_that_mixture_meV_per_atom": 2}, "structure": {"cell": {"a": 7.286, "b": 12.624, "c": 7.284, "beta": 109.45}, "sites": [["In", "4a", 0, 0.083, 0], ["In", "4a", 0.0097, 0.2459, 0.5008], ["In", "4a", 0.0118, 0.4124, 0.0086], ["As", "4a", 0.3821, 0.0842, 0.1275], ["P", "4a", 0.3819, 0.2517, 0.6285], ["P", "4a", 0.3825, 0.417, 0.1282]], "relaxed_in": "r²SCAN+rVV10", "before_relaxation": {"source": "a calculated one from the Alexandria database", "space_group": "Cc", "cell": {"a": 7.38, "b": 12.783, "c": 7.378, "beta": 109.47}, "sites": [["In", "4a", 0, 0.083, 0], ["In", "4a", 0.0107, 0.2456, 0.501], ["In", "4a", 0.0132, 0.412, 0.0097], ["As", "4a", 0.3828, 0.0843, 0.1281], ["P", "4a", 0.3826, 0.2518, 0.6289], ["P", "4a", 0.3833, 0.417, 0.1284]]}}, "notes_on_the_results": {"notes": ["Through their 1 As and 3 P, In1 and In2 each share corners with 12 In (In–P/As–In 108 to 111°). Through its 2 As and 2 P, In3 shares corners with 12 In (In–P/As–In 108 to 111°).", "The relaxed crystal is itself among the listed phases, one from Alexandria.", "No moments survive from a start with parallel spins.", "The band gap is direct, at Γ.", "At its size, the gap in r²SCAN+rVV10 is typically 20 to 40% too narrow, by our tests, and can be under half the real one."]}, "run_times": {"relaxation_and_ground_state": ["The learned potential PET-MAD, first guess at the structure, which DFT may not use (12 atoms): 8 s on 4 vCPUs (AMD EPYC).", "r²SCAN+rVV10 single point, 2 runs (12 atoms): 15 s (5×5×5 k-mesh) and 26 s (32 k-points, spin-polarised) on 4 vCPUs.", "r²SCAN+rVV10 relaxation (12 atoms, 63 k-points, 5 steps): 22 s on 4 vCPUs (AMD EPYC 9R45).", "r²SCAN+rVV10 single point with band energies (12 atoms, 80 k-points, bands at 129 k-points): 16 s on 16 vCPUs (AMD EPYC).", "r²SCAN+rVV10 single point with band energies (12 atoms, 80 k-points, bands at 5 k-points): 29 s on 4 vCPUs (Intel Xeon Platinum 8375C).", "Together these used 11 vCPU-minutes."]}}